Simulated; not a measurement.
{"formula": "LiMo2O4", "space_group": "C2/c", "property": "band gap", "method": {"name": "HSE06, without phonons or spin–orbit coupling", "program": "our DFT code", "known_error": "In our one test on a magnet of a 4d or 5d metal HSE06's gap was about 2 eV wider than the measured one, and in 44 magnetic insulators of 3d metals it missed by 0.7 eV on average."}, "notes": ["Those differ slightly, which adds to the error of any difference between the runs, and can by itself fail a check.", "Whether the gap is direct is judged in the zone of the magnetic cell, which is twice as large as the crystal's primitive cell and folds its bands.", "An atomic sphere holds only a third to three quarters of a 4d or 5d ion's spin.", "The remaining notes are on the crystal's structure and ground state.", "In r²SCAN+U, our DFT code puts Mo₂O₃, of which our lists have no measured sample, 0.2 eV per Mo below a mixture of Mo and MoO₂, with the metal at its fitted energy. VASP, whose U acts on other orbitals, puts it 0.1 eV above. So the energy of a reaction in which trivalent Mo changes its valence is unsure by a few tenths of an eV per Mo, which can bear on the energy above the hull.", "The gap in r²SCAN+U may be too narrow, but a U on Mo or W can also open a gap in a crystal that is really a metal.", "r²SCAN+U can choose the wrong magnetic order, or give one to a crystal that really has none."], "caution": "Some of these results are doubtful; see the notes after them.", "values": {"band_gap_eV": 1.47, "gap_type": "indirect", "least_direct_gap_eV": 1.54, "sizes_of_the_largest_moments_within_atomic_spheres_μB": {"Mo": 1.56}}, "structure": {"cell": {"a": 8.701, "b": 8.674, "c": 6.09, "beta": 133.53}, "sites": [["Li", "4e", 0, 0.381, 0.25], ["Mo", "4a", 0, 0, 0], ["Mo", "4c", 0.25, 0.25, 0], ["O", "8f", -0.0062, 0.2458, 0.5221], ["O", "8f", 0.2354, 0.0169, 0.9814]], "relaxed_in": "r²SCAN+U (U = 2.7 eV on Mo)", "starting_structure": "a calculated one from the Materials Project"}, "ground_state": {"method": "r²SCAN+U", "program": "our DFT code", "energy_above_hull_meV_per_atom": 33, "band_gap_eV": 1.46, "magnetic_order": "antiferromagnetic"}, "notes_on_the_results": {"notes": ["HSE06 can hold up moments and open a false gap in a compound of a 4d or 5d metal that is really a metal, as many ruthenates and molybdates are.", "The remaining notes are on the crystal's structure and ground state.", "The crystal's structure is within 0.1 Å of space group Imma.", "Another structure of this formula, one built by analogy with a form of LiCr₂O₄, in space group Pnma, lies 19 meV per atom below the crystal.", "In its magnetic order, a distortion shifts atoms by up to 0.05 Å, which is averaged out in the structure that is given.", "A U works against bonds between atoms of Mo or W, and favours moments in their place. In this crystal, atoms of Mo or W have moments, and their polyhedra share edges or faces. Not all such neighbours really bond. But if these do, their moments, their couplings and the gap may be false, and a form with shorter bonds may be more stable. An oxide may also seem much more stable than it is: of 36 with such moments, the U lowered the energy above the hull in 28, and by over 100 meV per atom in 11."]}, "run_times": {"this_property": ["Our DFT code, HSE06 single point with band energies (28 atoms, 24 k-points, bands at 6 k-points, spin-polarised): 1.9 min on 16 vCPUs (AMD EPYC).", "Our DFT code, PBEsol+U single point, 2 runs (28 atoms, 8 k-points, spin-polarised): 10 to 13 s each on 4 vCPUs.", "Our DFT code, PBEsol+U search for the lowest filling of the orbitals (28 atoms, 8 k-points, spin-polarised, light settings): 2.5 min on 4 vCPUs (Intel Xeon Platinum 8488C).", "Our DFT code, HSE06 single point with band energies (28 atoms, 24 k-points, bands at 6 k-points, spin-polarised): 4.2 min on 16 vCPUs (AMD EPYC).", "Together these used 1.8 vCPU-hours."]}}